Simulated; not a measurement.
{"step": "RhO(Me-amd)* → RhO* + Me-amd*", "abbreviations": {"Me-amd": "N,N'-dimethylacetamidinate, C4H9N2"}, "face": "Rh(111)", "about": "Part of a network of reactions for the thermal atomic layer deposition of Rh on itself. The slab was cut from the crystal at rev-vdW-DF2's lattice (a = 3.811 Å), and is 6.6 Å thick, with its lowest 50% of atoms held. In rev-vdW-DF2's tests of this slab with Cl, CO and an adatom, a finer k-mesh than the energies' moved an energy of adsorption by up to 0.01 eV (0.6%), a wider cell (where the site was the same) by 0.04 eV (2.1%), and more held layers by 0.06 eV (3.0%), where the percentages are of those energies' mean size. The clean slab has no moment in rev-vdW-DF2, but r²SCAN+rVV10 has a magnetic state that is 3 meV an atom lower, which isn't used.", "method": "Plane-wave PAW DFT in our DFT code. rev-vdW-DF2 made the structures and vibrations, from starts that learned potentials proposed, and r²SCAN+rVV10, optB88-vdW and RPBE are single points on those structures. optB88-vdW is close kin to rev-vdW-DF2, so their agreement shows little, and RPBE has no dispersion, so it binds large fragments too weakly. A star marks what is adsorbed. Each fragment is alone in its cell on a clean face, where a film that grows is crowded and rough. Energies are electronic, with no zero-point energy unless they say so. The slab is Rh64, with its lowest 32 atoms held, in a cell of 1.01 nm² by 25 Å, with a dipole correction. Its k-mesh is 2×2 shifted for structures and 3×3 shifted for energies, which are extrapolated from a Gaussian smearing of 0.2 eV. Each energy had a search for lower electronic states. rev-vdW-DF2's also tested for a magnet, and the other methods have spin only where it found one. Wavenumbers are with the slab held still, so by the reduced mass the stretch of a bond to one of its atoms is too low, by up to about half where that atom is much the lighter. Reactants and products are each at their lowest found, and apart, from runs that aren't among those timed here. Atoms count as bonded within 1.22 times the sum of their covalent radii plus 0.1 Å, and hollows of different stacking aren't told apart.", "search": "The learned potential PET-MAD began 32 scans, and refined the lowest, which it also tried at 24 other places. Another learned potential climbed from 32 copies of the lowest tops. DFT tried 3 of the lowest paths, and a lower one may exist. Moves between sites and conformers are taken to be faster than the step. One calculator jumped between all these structures, which is the likely cause of any warning on its trajectory's energy.", "known_errors": ["Against 15 barriers of small molecules on Ru, Rh, Ir and NiAl, derived from measurements (three are those of functionals that match molecular beams, one of them RPBE), the mean absolute error was 0.41 eV (46% of the mean size) in rev-vdW-DF2, 0.50 (55%) in r²SCAN+rVV10, 0.35 (39%) in optB88-vdW and 0.16 (18%) in RPBE. On average rev-vdW-DF2 put the 7 from the gas 0.56 eV (77%) too low, the 5 splittings on the surface 0.29 eV (31%) too low and the 3 recombinations 0.28 eV (22%) too high. In rev-vdW-DF2, 29 differences between them of over 0.2 eV (0.87 on average) were 58% off, and 86% had the right sign. So rev-vdW-DF2 missed our pass mark (0.2 eV and 25%, with differences under 50% off and 85% right in sign). RPBE met it. Trends between faces are barely tested. No measured case had a halogen, a precursor or a large ligand, or was on Mo or a silicide.", "In all 26 whole reactions that were checked against tabulated enthalpies (of metal halides, carbonyls and RuO₄), all four methods put the way from the gaseous precursor to the film too far uphill, by a mean 1.6 to 1.9 eV a molecule (47% to 57% of the mean size). Their spread doesn't show this error, and how it's shared among the steps is unknown.", "A random 162 steps were searched again on PET-MAD alone, about three times as hard and from another seed. In rev-vdW-DF2 its top was over 0.1 eV lower (about 14% of a typical barrier) in 24, and that much higher in 11. Only 10 of the lower ones were converged saddles that lead to the products, and those were at most 0.5 eV lower.", "As a test of the program alone, VASP made r²SCAN+rVV10 single points on the same structures for 1099 steps of smaller fragments without spin. Its barriers differed from our DFT code's by a mean 0.004 eV (0.6% of their mean size), and by at most 0.03."], "outcome": "The top is a saddle that was converged on DFT's forces, with a negative curvature along its mode. DFT relaxations from its two sides gave the structures before and after it. Those could stop at 0.05 eV/Å, so either may be a shelf and no true minimum.", "top_above_the_reactants_eV": {"rev-vdW-DF2": 0.67, "r²SCAN+rVV10": 0.68, "optB88-vdW": 0.6, "RPBE": 0.33, "range": "0.35 eV, 61% of their mean size (0.08 eV without RPBE)"}, "reaction_energy_eV": {"rev-vdW-DF2": 0.5, "r²SCAN+rVV10": 0.52, "optB88-vdW": 0.44, "RPBE": 0.06, "range": "0.46 eV, 121% of their mean size (0.08 eV without RPBE)", "signs": "agree"}, "rates": {"about": "By transition-state theory, at kT/h over the highest in free energy of the top and the two sides, with no tunnelling, diffusion or count of equivalent paths. Where two fragments meet, a constant is per site, and is to be multiplied by both coverages. The adsorbate's atoms vibrate harmonically on a rigid slab, with imaginary modes and those under 50 cm⁻¹ raised to that, which understates the entropy of what is loosely bound.", "°C": [200, 300, 400], "forward": {"rev-vdW-DF2_zero_point_change_to_the_top_eV": 0.01, "rev-vdW-DF2_prefactor_over_the_top_at_300_°C_per_s": "6.8e+13", "log10_rate_constant_per_s": {"rev-vdW-DF2": [6.6, 7.9, 8.8], "r²SCAN+rVV10": [6.5, 7.8, 8.8], "optB88-vdW": [7.3, 8.5, 9.3], "RPBE": [10.1, 10.8, 11.3], "range": [3.6, 3.0, 2.5], "range_without_RPBE": [0.8, 0.7, 0.5]}}, "backward": {"rev-vdW-DF2_zero_point_change_to_the_top_eV": -0.01, "rev-vdW-DF2_prefactor_over_the_top_at_300_°C_per_s": "3.7e+12", "log10_rate_constant_per_s": {"rev-vdW-DF2": [10.9, 11.2, 11.4], "r²SCAN+rVV10": [11.0, 11.3, 11.5], "optB88-vdW": [11.0, 11.3, 11.5], "RPBE": [9.7, 10.3, 10.6], "range": [1.3, 1.0, 0.9], "range_without_RPBE": [0.1, 0.1, 0.1]}}}, "in_rev-vdW-DF2": {"apart": {"RhO(Me-amd)*": "Rh to 3 Rh; C to 1 Rh; N to 2 Rh; O to 2 Rh", "RhO*": "Rh to 3 Rh; O to 2 Rh", "Me-amd*": "N to 1 Rh (×2)"}, "along_the_path": {"before": {"eV_against_the_top_on_the_structures_mesh": -0.5, "parting_Rh1–N12_Å": 2.17, "bonded": "Rh to 3 Rh; N to 1 Rh (×2); O to 2 Rh"}, "top": {"eV_against_the_top_on_the_structures_mesh": 0.0, "parting_Rh1–N12_Å": 3.84, "bonded": "Rh to 3 Rh; N to 1 Rh (×2); O to 2 Rh"}, "after": {"eV_against_the_top_on_the_structures_mesh": -0.12, "parting_Rh1–N12_Å": 4.38, "bonded": "Rh to 3 Rh; N to 1 Rh; N to 2 Rh; O to 2 Rh"}}, "at_the_top": {"bonds_to_the_slab_Å": {"Rh1–Rh(s)": [2.44, 2.57, 2.64], "N6–Rh(s)": [2.03], "N12–Rh(s)": [2.06], "O17–Rh(s)": [2.0, 2.06]}, "own_bonds_Å": {"C2–N6": 1.46, "N6–C7": 1.33, "C7–C8": 1.51, "C7–N12": 1.35, "N12–C13": 1.47, "Rh1–O17": 1.96}, "bader_charge_e": -0.79, "bader_charges_e": {"Rh1": 0.24, "C2": 0.32, "N6": -1.06, "C7": 1.02, "C8": 0.02, "N12": -1.04, "C13": 0.31, "O17": -0.77}, "work_function_eV": {"clean": 5.43, "with_it": 3.93}, "d_band_centre_of_the_bonded_atoms_when_clean_eV": -1.77, "largest_move_of_a_slab_atom_Å": 0.17, "wavenumbers_cm-1": "64i 47 60 81 95 103 105 150 162 173 221 233 250 261 275 370 380 437 452 520 525 620 809 957 999 1017 1063 1071 1091 1122 1136 1337 1356 1370 1391 1407 1411 1415 1423 1436 1455 1488 2875 2888 2931 2936 2949 2959 2972 3020 3072", "structure_Å": "Rh1 0.00 0.00 1.99; C2 -4.06 2.63 2.90; H3 -4.74 3.49 3.11; H4 -4.64 1.90 2.32; H5 -3.78 2.15 3.85; N6 -2.90 3.04 2.13; C7 -1.84 3.56 2.75; C8 -1.91 3.93 4.21; H9 -1.42 4.89 4.37; H10 -1.39 3.18 4.83; H11 -2.94 4.01 4.55; N12 -0.69 3.78 2.07; C13 0.44 4.31 2.83; H14 1.33 4.36 2.17; H15 0.70 3.66 3.68; H16 0.25 5.34 3.20; O17 0.97 -1.67 1.61; Rh(s) -0.32 -1.69 0.08; Rh(s) -1.64 0.70 0.04; Rh(s) 1.12 0.82 -0.02; Rh(s) -3.00 3.02 0.10; Rh(s) -0.32 3.07 0.16; Rh(s) 2.40 -1.59 0.13"}}, "run_times": ["a search for a fragment's poses with the learned potential PET-MAD (81 atoms): 656 s on 16 vCPUs (Intel Xeon).", "a search for a step's saddles with the learned potential PET-MAD (81 atoms): 1,312 s on 16 vCPUs (AMD EPYC).", "rev-vdW-DF2 search for a saddle and its ends in our DFT code, with the learned potential PET-MAD choosing the steps (81 atoms): 2,827 s on 16 vCPUs (Intel Xeon).", "rev-vdW-DF2 relaxation of a slab in our DFT code (64 atoms): 27 s on 16 vCPUs (AMD EPYC).", "rev-vdW-DF2 single point on a slab in our DFT code, with a search for lower electronic states, 3 runs (64 to 81 atoms): 18 to 1,336 s each on 16 vCPUs (AMD EPYC, Intel Xeon).", "r²SCAN+rVV10 single point on a slab in our DFT code, with a search for lower electronic states, 2 runs (64 to 81 atoms): 101 to 228 s each on 16 vCPUs (AMD EPYC, Intel Xeon).", "optB88-vdW single point on a slab in our DFT code, with a search for lower electronic states, 2 runs (64 to 81 atoms): 40 to 150 s each on 16 vCPUs (AMD EPYC, Intel Xeon).", "RPBE single point on a slab in our DFT code, with a search for lower electronic states, 2 runs (64 to 81 atoms): 29 to 95 s each on 16 vCPUs (AMD EPYC, Intel Xeon).", "searches for saddles and their ends with a learned potential, and not DFT (81 atoms): 23 s on one shared H100.", "rev-vdW-DF2 force constants of an adsorbate by finite differences in our DFT code, 3 runs (81 atoms): 416 to 1,228 s each on 16 vCPUs (AMD EPYC)."]}